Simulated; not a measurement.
{"formula": "LiBiB2O5", "space_group": "C2/c", "property": "refractive index and optical absorption", "method": {"name": "r²SCAN by independent particles, moved to HSE06's gap, without excitons, local fields, phonons or spin–orbit coupling", "program": "dft", "known_error": "In our tests on 54 crystals with direct gaps over 1.2 eV, it missed the refractive index measured below the gap by 3% on average, while Abbe numbers were about a quarter too high, and absorption near the edge was often only half the measured."}, "notes": ["Local fields, which are strong in a molecule or a molecular ion, would lower the index most along its bonds, and can halve the birefringence. If p, d or f levels of Bi form a band edge, spin–orbit coupling mixes them, which can brighten a weak or forbidden transition, though not one that parity forbids, and can shrink the spread between polarisations.", "The onsets share the error of HSE06's gap. In our tests on 56 compounds of Tl, Pb or Bi, HSE06 without spin–orbit coupling missed the measured gap by 0.5 eV on average, and was usually too wide.", "Coordinates of k are in the reciprocal axes of the conventional cell.", "The remaining notes are on the crystal's structure and ground state.", "With spin–orbit coupling a gap in r²SCAN is usually too narrow, so it needn't be nearer the real one than the gap without."], "caution": "Some of these results are doubtful; see the notes after them.", "structure": {"cell": {"a": 7.492, "b": 9.655, "c": 6.361, "beta": 111.02}, "sites": [["Li", "4e", 0, 0.0887, 0.25], ["Bi", "4e", 0, 0.7568, 0.25], ["B", "8f", 0.1581, 0.3741, 0.2384], ["O", "4e", 0, 0.4466, 0.25], ["O", "8f", 0.1369, 0.2427, 0.1512], ["O", "8f", 0.1648, 0.0672, 0.691]], "relaxed_in": "r²SCAN", "starting_structure": "a calculated one from the Alexandria database"}, "values": {"refractive_index_at_long_wavelengths": 1.84, "electronic_permittivity": 3.39, "refractive_index_at_589_nm": 1.88, "refractive_index_at_589_nm_by_polarisation": {"along b": 1.83, "along c": 1.85, "perpendicular to the bc plane": 1.95}, "birefringence_at_long_wavelengths": 0.107, "birefringence_at_589_nm": 0.118, "abbe_number": 34, "onset_of_direct_absorption_at_1_per_μm_eV": 5.21, "onset_above_band_gap_eV": 0.4, "onset_of_direct_absorption_at_10_per_μm_eV": 5.65, "direct_absorption_at_589_nm_per_μm": 0, "efficiency_of_an_ideal_solar_cell_0.5_μm_thick_by_direct_absorption_percent": 0.0}, "ground_state": {"method": "r²SCAN", "program": "dft", "energy_above_hull_meV_per_atom": 53, "magnetic_order": "none"}, "notes_on_the_results": {"notes": ["Every transition is moved up by 0.82 eV, which makes the least direct gap 4.94 eV, as in HSE06. The band gap in HSE06 is 4.81 eV, and without phonons nothing is absorbed between the two.", "The transition across r²SCAN's least direct gap, at the zone-boundary point k = (0.5, 0.5, −0.5), is forbidden or nearly so: its Kane energy 2|p|²/m is under 0.01 eV. The first transition at that point whose mean Kane energy is 1 eV or more lies 0.28 eV higher.", "Some polarisation reaches 1 per μm at 5.20 eV, and at 5.43 eV all of them do, a spread of 0.23 eV. The first polarisation lies at 27° from a and the last at 50° from c, 88° apart.", "Up to 12 eV, the mean ε₂, smoothed by 0.1 eV, has peaks of 4.3 at 7.2 eV, 4.2 at 7.9 eV and 3.3 at 10.1 eV.", "Spin–orbit coupling, which is left out, narrows the least direct gap by 0.45 eV, and may move the onsets by as much.", "The remaining notes are on the crystal's structure and ground state.", "Another structure of this formula, one from the Materials Project in space group P2_1/c, lies 9 meV per atom below the crystal.", "Without spin–orbit coupling, a wide gap in r²SCAN of an oxide of Bi is typically within about 10% of the measured edge of absorption."]}, "run_times": {"this_property": ["HSE06 single point with band energies (18 atoms, 3×3×3 k-mesh, bands at 5 k-points): 7 s on 16 vCPUs (AMD EPYC).", "r²SCAN single point with independent-particle optics (18 atoms, 84 k-points, 103 bands, k·p interpolation between the k-points): 43 s on 4 vCPUs (Intel Xeon).", "r²SCAN single point with independent-particle optics (18 atoms, 84 k-points, 1 k-point for the optics, 30 empty bands): 28 s on 4 vCPUs (Intel Xeon).", "Together these used 6.6 vCPU-minutes."]}}